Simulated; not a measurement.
{"formula": "CeO2", "space_group": "Fm-3m", "property": "the elastic constants, and the bulk, shear and Young's moduli", "method": {"name": "small strains, starting from the crystal as relaxed in SCAN", "program": "VASP 6.6.1", "run_in": "SCAN", "as_run": ["VASP strained the relaxed crystal, in SCAN."], "in_general": "The cell is strained slightly along each independent direction, its atoms are relaxed, and the elastic constants are read from the stresses, in the ground state's own method and magnetic order. The moduli are Hill's means for a dense polycrystal at 0 K. They say how a perfect crystal gives at first, and nothing of when it yields or breaks. Our DFT code, VASP or ABINIT gives the forces and stresses, and our own scripts fit the constants to them. Outside our DFT code they also relax the atoms, and they correct VASP's stress for its cutoff."}, "notes": ["VASP strained the relaxed crystal, in SCAN."], "structure": {"cell": {"a": 5.425}, "sites": [["Ce", "4a", 0, 0, 0], ["O", "8c", 0.25, 0.25, 0.25]], "relaxed_in": "SCAN", "starting_structure": "a measured one from the Crystallography Open Database"}, "values": {"bulk_modulus_in_GPa": 191, "shear_modulus_in_GPa": 75, "Young's_modulus_in_GPa": 199}, "notes_on_the_results": {"notes": ["Elastic constants in GPa (atoms relaxed under strains of about 1%): C₁₁ = 365, C₁₂ = 105, C₄₄ = 51.1.", "A polycrystal, by Hill's mean: bulk modulus 191 GPa, shear modulus 75.0 GPa, Young's modulus 199 GPa, Poisson's ratio 0.33."]}, "run_times": {"this_calculation": ["The learned potential PET-OMat, finite-difference Hessian to precondition DFT's relaxation, 2 runs (3 atoms): 8 to 9 s each on 4 vCPUs (AMD EPYC).", "VASP, SCAN relaxation in a fixed cell for the elastic constants, 2 runs (3 atoms, 432 k-points): 62 s (2 steps) and 99 s (3 steps) on 4 vCPUs (AMD EPYC).", "Together these used 12 vCPU-minutes."]}}